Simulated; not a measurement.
{"formula": "Ni4ZnIn", "space_group": "C2/m", "property": "relaxed structure and formation energy", "method": {"name": "r²SCAN", "program": "dft", "known_error": "On alloys and other crystals with few anions or none in our tests, it missed measured formation enthalpies by 0.05 eV per atom and volumes by 1.5% on average. Its competing phases and elements may have used any of our builds. Put on one zero, their energies agreed within 0.13 meV per atom in nine of ten, but about one magnetic run in fifty ended in another state."}, "notes": ["A learned potential took the relaxation's first steps, and DFT finished it. No distortion of lower symmetry was looked for, except any that an order of spins or orbitals brings, so the crystal may be unstable against one.", "The hull is built from a list of measured and predicted phases of these elements, in the same method. Most of those were relaxed by a learned potential and then loosely by DFT, which in a few left the potential's cell as it was.", "In our tests the cohesive energies of 22 transition metals missed by 0.4 eV per atom on average, and a compound carries its elements' errors in proportion.", "The states at the Fermi level are averaged over about 0.1 eV.", "A label such as Ni1 counts that element's sites, in the structure's order.", "The formation energy is relative to ferromagnetic fcc Ni, hcp Zn and tetragonal In.", "Our list of phases has no other structure of this formula, so none was compared."], "structure": {"cell": {"a": 8.293, "b": 3.489, "c": 5.4, "beta": 108.74}, "sites": [["Ni", "4i", 0.3273, 0, 0.1503], ["Ni", "4i", 0.3324, 0, 0.6825], ["Zn", "2a", 0, 0, 0], ["In", "2c", 0, 0, 0.5]], "relaxed_in": "r²SCAN", "before_relaxation": {"source": "a calculated one from the Alexandria database", "space_group": "C2/m", "cell": {"a": 8.388, "b": 3.549, "c": 5.456, "beta": 108.69}, "sites": [["Ni", "4i", 0.3273, 0, 0.1507], ["Ni", "4i", 0.3323, 0, 0.6817], ["Zn", "2a", 0, 0, 0], ["In", "2c", 0, 0, 0.5]]}}, "values": {"formation_energy_eV_per_atom": -0.046, "energy_above_hull_meV_per_atom": 112, "cohesive_energy_eV_per_atom": 3.79, "band_gap_eV": 0.0, "states_at_fermi_level_per_eV_per_atom": 0.68, "unenhanced_sommerfeld_coefficient_mJ_per_K2_per_mol_of_atoms": 1.6, "density_g_per_cm3": 9.32, "volume_Å3_per_atom": 12.33, "magnetic_order": "none", "dimensions_of_bonding": 3, "is_polar": false, "nearest_neighbours_Å": {"Ni–Ni": 2.45, "Ni–Zn": 2.53, "Ni–In": 2.61}, "neighbours": {"Ni1": "7 Ni at 2.45 to 2.86 Å, 3 Zn (2 at 2.55 and 1 at 2.57 Å) and 2 In at 2.63 Å [cuboctahedron]", "Ni2": "7 Ni at 2.53 to 2.86 Å, 2 Zn at 2.53 Å and 3 In at 2.61 Å [cuboctahedron]", "Zn": "10 Ni (4 at 2.53, 4 at 2.55 and 2 at 2.57 Å) and 2 In at 2.70 Å [cuboctahedron]", "In": "10 Ni (6 at 2.61 and 4 at 2.63 Å) and 2 Zn at 2.70 Å [cuboctahedron]"}, "shortest_distances_of_other_pairs_Å": {"Zn–Zn": 3.49, "In–In": 3.49}, "lowest_mixture_of_other_formulas": [{"formula": "NiIn", "space_group": "P6/mmm", "share_of_atoms": 0.333, "formation_energy_eV_per_atom": -0.222, "structure_is_from": "the Materials Project"}, {"formula": "NiZn", "space_group": "P4/mmm", "share_of_atoms": 0.333, "formation_energy_eV_per_atom": -0.254, "structure_is_from": "the Materials Project"}, {"formula": "Ni", "share_of_atoms": 0.333}], "energy_above_that_mixture_meV_per_atom": 112}, "notes_on_the_results": {"notes": ["No lower state came from starting with parallel or opposed spins."]}, "run_times": {"relaxation_and_ground_state": ["The learned potential PET-OMat, first guess at the structure, which DFT may not use (6 atoms): 10 s on 4 vCPUs (AMD EPYC).", "r²SCAN single point, 10 runs (6 atoms): from 10 s (480 k-points, light settings) to 30 s (480 k-points, spin-polarised, light settings) on 4 vCPUs (AMD EPYC), summing to 3.4 min.", "r²SCAN single point, 2 runs (12 atoms, 240 k-points, spin-polarised, light settings): 10 to 11 s each on 16 vCPUs (AMD EPYC).", "r²SCAN relaxation (6 atoms, 576 k-points, 7 steps): 11 s on 16 vCPUs (AMD EPYC).", "r²SCAN single point with band energies (6 atoms, 576 k-points, bands at 761 k-points): 12 s on 16 vCPUs (AMD EPYC).", "Together these used 26 vCPU-minutes."]}}